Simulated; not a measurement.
{"formula": "TlBa2AcO5", "space_group": "Cmc2_1", "property": "orbital make-up of the electronic states", "method": {"name": "r²SCAN, with Löwdin's projections of the states", "program": "our DFT code", "known_error": "In our tests on 61 crystals, our DFT code and VASP agreed within 0.05 eV on a centre and 1 point on a share nine times in ten, but another choice of orbitals often changes a share by 10 to 60% of itself, and typically moves a centre by 0.1 eV, or by 0.3 for an early metal's d and 0.7 for a metal's p."}, "notes": ["Our DFT code projects the states on free atoms' orbitals, made orthogonal by Löwdin's method, and our own script averages over energy, so counts and shares are approximate.", "A shell's centre is the mean energy of the middle 80% of its filled states, over all its element's atoms, and its marks are the means around their 10% and 90% points. Its count includes its share of the bonds, so a formally empty shell has one too.", "What a shell has below the lowest energy that is counted, as in the 2s bands of N, O and F, is left out, so its count can be short.", "Energies are from the valence-band top, and states are counted down to −12 eV, or −17 for Tl 6s and Ba 5p. A shell may have gaps between its marks, so its centre is a mean and needn't be a level. Weight in a distant band can pull a mark far out, and the centre too.", "The shares of the highest filled and the lowest empty state are means over any states that are degenerate with them. Those within 0.3 eV can differ, since a flatter band nearby can outweigh that state.", "The rest of the states lies in shells that aren't named, such as most elements' outer s, or in no orbital, as between the atoms. Most metals' empty p shells aren't projected on, so their neighbours' counts and shares take in part of that weight.", "The empty d shell of Ba is projected on for the shares, and not for the counts.", "The d shells of Ba and Ac are wide enough to take in part of the neighbours' states, so their weight in the filled states can be too high.", "The f shell of Ac is empty in the free atom, so its count is mixed in from other states, and its weight in the filled states depends much on the projection.", "These states are calculated without spin–orbit coupling, which would split Ba 5p and Tl 6p.", "The remaining notes are on the crystal's structure and ground state.", "The gap in r²SCAN is typically 20 to 30% too narrow, by our tests.", "With spin–orbit coupling a gap in r²SCAN is usually too narrow, so it needn't be nearer the real one than the gap without."], "values": {"filled_shells": {"Tl 6s": {"electrons_per_atom": 0.9, "centre_eV": -5.29, "lower_mark_eV": -5.8, "upper_mark_eV": -4.8}, "Tl 6p": {"electrons_per_atom": 0.8, "centre_eV": -2.56, "lower_mark_eV": -5.6, "upper_mark_eV": -1.6}, "Ba 5p": {"electrons_per_atom": 5.9, "centre_eV": -10.94, "lower_mark_eV": -11.5, "upper_mark_eV": -10.1}, "Ac 6d": {"electrons_per_atom": 1.2, "centre_eV": -1.78, "lower_mark_eV": -5.9, "upper_mark_eV": -0.7}, "Ac 5f": {"electrons_per_atom": 0.5, "centre_eV": -1.36, "lower_mark_eV": -6.9, "upper_mark_eV": -0.4}, "O 2p": {"electrons_per_atom": 5.0, "centre_eV": -1.4, "lower_mark_eV": -3.4, "upper_mark_eV": -0.4}}, "shares_within_0.3_eV_of_the_valence_band_top_percent": {"O 2p": 84, "Ba 5d": 4, "Ac 5f": 2, "Ac 6d": 1, "the rest": 8}, "shares_within_0.3_eV_of_the_conduction_band_bottom_percent": {"O 2p": 37, "Tl 6s": 24, "Ac 6d": 3, "Tl 6p": 2, "Ba 5d": 2, "the rest": 32}, "shares_of_the_highest_filled_state_percent": {"O 2p": 87, "Ba 5d": 3, "Ac 5f": 2, "the rest": 8}, "shares_of_the_lowest_empty_state_percent": {"O 2p": 33, "Tl 6s": 22, "Ac 6d": 3, "Tl 6p": 2, "Ba 5d": 1, "the rest": 38}}, "structure": {"cell": {"a": 3.757, "b": 15.101, "c": 12.506}, "sites": [["Tl", "4a", 0, 0.0039, 0], ["Ba", "4a", 0, 0.3751, 0.2361], ["Ba", "4a", 0, 0.3742, 0.7493], ["Ac", "4a", 0, 0.2612, 0.4829], ["O", "4a", 0, 0.0066, 0.6703], ["O", "4a", 0, 0.1121, 0.4025], ["O", "4a", 0, 0.2186, 0.8484], ["O", "4a", 0, 0.234, 0.117], ["O", "4a", 0, 0.4291, 0.452]], "relaxed_in": "r²SCAN", "starting_structure": "a calculated one from the Alexandria database"}, "ground_state": {"method": "r²SCAN", "program": "our DFT code", "energy_above_hull_meV_per_atom": 38, "magnetic_order": "none"}, "notes_on_the_results": {"notes": ["The highest energy at which Ba 5p holds most of the states is −10.53 eV, with no empty range between that and the next filled states."]}, "run_times": {"this_property": ["Our DFT code, r²SCAN single point with density of states, 2 runs (18 atoms, 147 k-points, 1,125-point k-mesh for the density of states): 2.8 to 7.4 min each on 16 vCPUs (Intel Xeon).", "Of these, the runs added for the analysis of the shells (methods run: r²SCAN) used 45 vCPU-minutes.", "Of these, the runs added for the analysis of the band edges (methods run: r²SCAN) used 2.0 vCPU-hours.", "A calculation may also rest on runs that weren't added for it."]}}